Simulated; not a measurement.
{"material": "amorphous SiO₂/largely crystalline HfO₂ with an oxide layer of 75% Sr and 25% Al", "family": "dipole layers between amorphous silica and largely crystalline hafnia", "design": {"dopant": "Al", "codopant": "Sr", "share": 75}, "added_cations_1e14_per_cm2": {"Al": 1.81, "Sr": 5.44}, "method": "Learned potentials made this structure. NEP89 quenched the two films, and PET-MAD relaxed them, and then, with every mass set to 25 u, melted the middle of the stack at 5000 K, held it at 3200 K for 4.5 ps, cooled it to 1400 K in 9 ps and then to 100 K, and relaxed it. r²SCAN at 500 eV (PAW, Γ point, dipole correction) then relaxed it for up to 12 steps, towards 0.12 eV/Å. Atoms tagged 0 stayed where the potentials put them, and those tagged 2 moved as one body. The undoped stacks' and crystalline oxides' values were calculated beforehand in the DFT code, with the same PAW files. A threshold shift is the vacuum step of a blank, which is the same stack with a layer of HfO₂, less this stack's.", "check_against_measurements": "This method missed its check: for six elements, differences between mean shifts were 0.32 V off, where 0.25 was allowed and predicting no change gives 0.44. That supports a large change's direction, and not its size. The other quantities are unchecked. Measured with Al alone, in other stacks: +40 mV for each 10¹⁴/cm² (Suarez-Segovia et al., IEEE Electron Device Letters), and +0.12 V for 0.56 nm of its oxide (Zheng et al., IEEE Transactions on Electron Devices, 2022). Measured with Sr alone, in other stacks: the most negative of five caps of unknown dose (Kirsch et al., Applied Physics Letters, 2008), whose shifts were 0.25 to 0.6 V in size (Sivasubramani et al., VLSI Symposium 2007).", "limits": "There is no silicon channel, gate metal or fixed charge, and the layer was put at the interface by hand. The potentials have no explicit long-range electrostatics. PET-MAD's energies favour large dipoles more than r²SCAN's do, so it probably exaggerates differences between layers. The slab's free faces can set its gap. The melt's height is fixed by an assumed volume for each oxide, which the added thickness mostly repeats.", "note": "This is one small glass. Its step scatters from glass to glass by 0.6 to 1.2 V, depending on the layer, so only the mean of many is a prediction. A state's shares are as the DFT code divides it among the atoms, and another division would give other shares.", "zero_of_the_shifts": "The blank only adds HfO₂ to HfO₂, which should shift nothing, yet its vacuum step lies 0.26 ± 0.05 V from that of the stack with no layer, for an unknown cause. So the zero of these shifts is unsure by about that much, and those from the blank were mostly more negative than the measured ones.", "threshold_shift_of_all_cells_V": {"mean": -0.864, "standard_error": 0.083, "cells": 128, "mean_from_the_stack_with_no_layer": -0.599}, "r2SCAN": {"vacuum_step_hafnia_less_silica_eV": -2.3, "slab_gap_eV": 3.383, "highest_filled_state_shares": {"O": 0.93, "Si": 0.0, "Hf": 0.06, "Sr": 0.01, "Al": 0.01}, "lowest_empty_state_shares": {"O": 0.41, "Si": 0.0, "Hf": 0.59, "Sr": 0.0, "Al": 0.0}, "threshold_shift_V": 1.21, "largest_force_left_eV_per_angstrom": 0.084, "dopants": {"Al": {"effective_coordination_number": 4.38, "oxygen_bond_angstrom": 1.814, "share_of_its_oxygens_on_Si": 0.0, "share_of_its_oxygens_on_Hf": 0.88}, "Sr": {"effective_coordination_number": 4.47, "oxygen_bond_angstrom": 2.493, "share_of_its_oxygens_on_Si": 0.48, "share_of_its_oxygens_on_Hf": 0.7}}, "Si_O_Si_bridges": 44, "oxygens_on_one_Si": 9, "O_O_bonds": 0}, "structure_from_the_learned_potentials": {"cell_angstrom": [10.5, 10.5, 29.0], "elements": "O O O Si O O Si Si O O O O O O Si O O Si Si O O O Si O O Si Si Si Si O O O Si Si O O O O O O O O O Si O Si O O O O O O Si Si Si O Si O Si O Si O O Si O Si Si O O O O O O O Hf Hf O O O Hf O O O Hf O Hf Hf O O O O Hf O Hf O O Hf O Hf O Hf O O Hf O Hf O O O O O O Hf O O O O Hf Hf Hf O O O O O Hf O Hf O O O Hf Hf Hf O O Hf O Hf O O O O O O O Sr O O O O Sr Sr O Al Al Sr Sr O O Sr", "tags": "01010100010011000111100111110000001010000111001100110011100000001111001121211112211112222111111121111222212212222111221122211112121121122122112111111111111111111", "positions_angstrom": [[1.491, 1.993, 8.744], [2.119, 4.268, 10.137], [9.067, 2.102, 5.238], [5.081, 0.197, 13.27], [9.126, 8.83, 7.396], [0.888, 4.708, 14.52], [10.117, 4.784, 8.12], [3.852, 3.66, 6.407], [1.049, 8.034, 7.462], [5.334, 8.177, 10.061], [8.272, 7.332, 5.395], [5.706, 0.946, 7.965], [7.352, 2.16, 9.604], [0.348, 10.212, 8.728], [5.2, 6.271, 7.022], [8.322, 10.027, 5.2], [3.523, 3.583, 7.967], [0.473, 0.843, 9.912], [10.309, 3.864, 13.648], [0.435, 3.734, 12.125], [1.225, 8.516, 12.034], [2.605, 4.09, 5.495], [10.39, 8.672, 8.398], [1.818, 0.685, 10.892], [9.065, 8.065, 12.179], [8.426, 2.489, 10.783], [5.715, 9.655, 10.543], [0.734, 4.699, 10.85], [1.323, 4.971, 5.869], [8.034, 4.657, 5.592], [4.728, 7.453, 6.016], [4.507, 6.543, 8.469], [7.152, 0.854, 8.716], [3.943, 8.838, 6.312], [2.792, 7.613, 10.184], [4.949, 4.838, 6.317], [10.09, 4.834, 9.72], [9.481, 3.463, 7.416], [6.614, 1.457, 5.519], [8.233, 0.871, 7.497], [0.058, 4.29, 5.13], [7.045, 10.089, 9.729], [10.124, 2.367, 14.268], [3.98, 7.892, 9.148], [1.112, 4.947, 7.497], [1.286, 8.006, 5.85], [9.888, 2.076, 10.173], [3.688, 2.45, 10.338], [4.82, 10.1, 5.885], [6.773, 6.34, 7.283], [8.03, 3.952, 11.326], [10.19, 7.917, 9.805], [9.26, 3.594, 5.799], [5.319, 1.043, 6.375], [2.627, 3.018, 9.171], [7.505, 2.861, 15.459], [3.372, 0.983, 10.971], [9.29, 6.03, 7.48], [9.034, 8.709, 5.771], [0.013, 8.662, 5.122], [8.076, 6.075, 6.399], [2.578, 8.879, 5.461], [1.52, 6.485, 5.372], [8.101, 0.973, 5.874], [4.345, 10.45, 10.212], [2.202, 7.273, 11.68], [10.252, 8.678, 11.283], [1.072, 6.095, 11.53], [3.565, 8.89, 7.891], [4.25, 2.17, 5.979], [3.87, 1.028, 12.52], [8.064, 1.655, 12.139], [6.95, 5.412, 23.172], [2.89, 8.871, 18.542], [4.238, 5.649, 23.272], [4.757, 9.068, 19.408], [6.002, 0.219, 19.903], [2.656, 3.409, 16.507], [4.348, 4.619, 18.066], [4.355, 1.746, 23.311], [8.262, 0.298, 23.314], [0.611, 8.8, 17.178], [5.422, 2.257, 17.967], [10.165, 1.975, 19.027], [0.423, 10.279, 19.82], [7.02, 7.34, 22.485], [1.456, 3.605, 21.702], [5.317, 7.362, 23.705], [0.036, 3.53, 23.291], [8.508, 8.15, 16.077], [10.38, 7.491, 19.83], [1.194, 4.658, 16.479], [2.369, 6.693, 20.096], [1.75, 10.47, 17.944], [8.293, 1.389, 20.853], [5.978, 6.682, 16.089], [9.613, 9.12, 23.107], [7.842, 6.089, 18.307], [3.983, 5.579, 19.664], [9.482, 3.682, 19.698], [9.222, 1.973, 16.024], [8.079, 8.098, 23.878], [8.366, 6.222, 21.341], [9.229, 5.149, 22.865], [5.746, 1.996, 21.878], [3.416, 2.735, 18.155], [2.769, 2.156, 22.23], [4.949, 5.436, 21.457], [10.411, 3.204, 17.19], [2.384, 5.062, 22.709], [3.033, 0.038, 23.471], [8.538, 9.053, 21.396], [6.44, 3.918, 21.723], [5.192, 7.175, 19.354], [3.423, 9.678, 21.109], [3.359, 0.814, 17.234], [10.312, 6.809, 23.351], [4.228, 8.976, 22.941], [7.097, 7.708, 17.308], [7.274, 3.09, 13.415], [4.686, 3.697, 23.786], [5.546, 0.057, 23.431], [8.073, 3.336, 22.77], [1.72, 1.786, 18.935], [8.574, 9.233, 18.454], [9.332, 5.643, 19.495], [6.687, 3.851, 19.839], [9.44, 1.841, 22.648], [0.274, 5.662, 18.066], [0.261, 0.392, 23.259], [2.791, 3.873, 20.054], [6.853, 1.923, 19.271], [6.882, 0.156, 21.806], [1.431, 7.339, 18.276], [2.33, 6.387, 16.758], [2.932, 7.39, 23.167], [1.742, 0.26, 21.738], [10.041, 10.272, 11.093], [1.348, 6.867, 21.96], [5.853, 8.81, 21.538], [0.389, 1.91, 21.18], [0.18, 5.223, 21.331], [0.89, 8.836, 22.074], [5.708, 9.188, 17.653], [3.303, 6.761, 12.729], [5.853, 4.37, 13.162], [8.426, 10.122, 13.252], [8.284, 1.798, 17.998], [5.965, 9.792, 12.15], [6.095, 1.315, 13.839], [4.626, 9.734, 14.444], [5.747, 0.594, 16.205], [7.713, 6.103, 12.196], [8.591, 0.135, 15.629], [9.579, 9.067, 19.86], [9.398, 9.499, 16.846], [3.627, 4.25, 12.423], [6.452, 4.505, 16.949], [10.429, 0.642, 17.261], [8.839, 4.541, 13.715], [3.967, 7.502, 15.122]]}, "structure_after_r2SCAN": {"cell_angstrom": [10.5, 10.5, 29.0], "elements": "O O O Si O O Si Si O O O O O O Si O O Si Si O O O Si O O Si Si Si Si O O O Si Si O O O O O O O O O Si O Si O O O O O O Si Si Si O Si O Si O Si O O Si O Si Si O O O O O O O Hf Hf O O O Hf O O O Hf O Hf Hf O O O O Hf O Hf O O Hf O Hf O Hf O O Hf O Hf O O O O O O Hf O O O O Hf Hf Hf O O O O O Hf O Hf O O O Hf Hf Hf O O Hf O Hf O O O O O O O Sr O O O O Sr Sr O Al Al Sr Sr O O Sr", "tags": "01010100010011000111100111110000001010000111001100110011100000001111001121211112211112222111111121111222212212222111221122211112121121122122112111111111111111111", "positions_angstrom": [[1.491, 1.993, 8.744], [2.139, 4.338, 10.054], [9.067, 2.102, 5.238], [5.166, 0.444, 13.222], [9.126, 8.83, 7.396], [0.852, 5.324, 14.397], [10.117, 4.784, 8.12], [3.852, 3.66, 6.407], [1.049, 8.034, 7.462], [5.316, 8.197, 10.121], [8.272, 7.332, 5.395], [5.706, 0.946, 7.965], [7.356, 2.06, 9.721], [0.37, 10.211, 8.701], [5.2, 6.271, 7.022], [8.322, 10.027, 5.2], [3.523, 3.583, 7.967], [0.484, 0.868, 9.868], [10.382, 4.307, 13.576], [0.538, 3.903, 12.11], [1.162, 8.625, 12.012], [2.605, 4.09, 5.495], [10.39, 8.672, 8.398], [1.808, 0.678, 10.865], [9.002, 8.205, 12.173], [8.501, 2.463, 10.818], [5.718, 9.707, 10.538], [0.792, 4.808, 10.798], [1.323, 4.971, 5.869], [8.034, 4.657, 5.592], [4.728, 7.453, 6.016], [4.507, 6.543, 8.469], [7.152, 0.854, 8.716], [3.943, 8.838, 6.312], [2.76, 7.736, 10.145], [4.949, 4.838, 6.317], [10.099, 4.916, 9.716], [9.481, 3.463, 7.416], [6.614, 1.457, 5.519], [8.233, 0.871, 7.497], [0.058, 4.29, 5.13], [7.029, 10.026, 9.649], [10.332, 2.882, 14.339], [3.989, 7.913, 9.147], [1.112, 4.947, 7.497], [1.286, 8.006, 5.85], [9.935, 2.14, 10.127], [3.655, 2.481, 10.353], [4.82, 10.1, 5.885], [6.773, 6.34, 7.283], [8.039, 3.956, 11.207], [10.12, 7.953, 9.815], [9.26, 3.594, 5.799], [5.319, 1.043, 6.375], [2.619, 3.03, 9.164], [7.572, 3.334, 15.339], [3.351, 1.001, 10.962], [9.29, 6.03, 7.48], [9.034, 8.709, 5.771], [0.013, 8.662, 5.122], [8.076, 6.075, 6.399], [2.578, 8.879, 5.461], [1.52, 6.485, 5.372], [8.101, 0.973, 5.874], [4.348, 10.492, 10.189], [2.189, 7.432, 11.652], [10.188, 8.782, 11.266], [1.133, 6.211, 11.45], [3.565, 8.89, 7.891], [4.25, 2.17, 5.979], [3.808, 1.006, 12.514], [8.28, 1.787, 12.282], [7.266, 6.068, 23.114], [3.142, 9.579, 18.47], [4.554, 6.305, 23.214], [5.018, 9.707, 19.342], [6.229, 0.859, 19.888], [2.77, 4.149, 16.398], [4.585, 5.288, 17.944], [4.671, 2.402, 23.253], [8.578, 0.953, 23.256], [0.836, 9.459, 17.138], [5.574, 2.882, 17.917], [10.333, 2.635, 19.008], [0.696, 10.943, 19.781], [7.336, 7.995, 22.428], [1.772, 4.261, 21.645], [5.633, 8.018, 23.647], [0.352, 4.185, 23.233], [8.766, 8.738, 16.028], [10.71, 8.146, 19.794], [1.258, 5.329, 16.341], [2.692, 7.33, 20.014], [1.946, 11.154, 17.86], [8.586, 2.05, 20.765], [6.239, 7.24, 16.094], [9.929, 9.775, 23.049], [8.11, 6.734, 18.282], [4.295, 6.203, 19.594], [9.751, 4.364, 19.692], [9.332, 2.554, 16.002], [8.395, 8.753, 23.82], [8.682, 6.878, 21.283], [9.545, 5.804, 22.808], [6.062, 2.651, 21.82], [3.573, 3.445, 18.016], [3.085, 2.811, 22.172], [5.265, 6.092, 21.399], [10.509, 3.886, 17.11], [2.7, 5.717, 22.651], [3.349, 0.694, 23.413], [8.854, 9.708, 21.339], [6.756, 4.573, 21.666], [5.479, 7.822, 19.286], [3.722, 10.328, 21.056], [3.499, 1.538, 17.068], [10.628, 7.464, 23.294], [4.544, 9.631, 22.883], [7.331, 8.323, 17.267], [7.339, 3.414, 13.267], [5.002, 4.352, 23.728], [5.862, 0.712, 23.374], [8.39, 3.992, 22.712], [1.903, 2.488, 18.825], [8.832, 9.829, 18.44], [9.624, 6.323, 19.445], [6.875, 4.502, 19.766], [9.756, 2.496, 22.59], [0.519, 6.342, 17.996], [0.577, 1.047, 23.201], [3.085, 4.513, 19.98], [6.987, 2.564, 19.213], [7.198, 0.812, 21.748], [1.726, 7.994, 18.178], [2.485, 7.043, 16.604], [3.248, 8.045, 23.109], [2.058, 0.915, 21.68], [9.995, 10.361, 11.023], [1.664, 7.522, 21.902], [6.169, 9.466, 21.48], [0.693, 2.572, 21.128], [0.499, 5.878, 21.275], [1.206, 9.491, 22.016], [6.001, 9.863, 17.625], [3.33, 6.985, 12.681], [5.954, 4.722, 12.884], [8.493, 10.186, 13.442], [8.44, 2.514, 17.978], [6.024, 9.999, 12.116], [6.021, 1.749, 13.647], [4.922, 10.038, 14.502], [5.853, 1.214, 16.103], [7.751, 6.244, 11.621], [8.707, 0.708, 15.663], [9.885, 9.706, 19.811], [9.61, 10.116, 16.833], [3.72, 4.504, 12.286], [6.776, 5.083, 16.932], [10.581, 1.286, 17.246], [8.886, 4.896, 13.451], [4.207, 7.783, 14.965]]}, "run_times": ["melt and quench of 2 cells with the learned potential PET-MAD, 64 runs (161 atoms): 2,512 to 5,317 s each on 4 vCPUs (AMD EPYC, Intel Xeon).", "r²SCAN relaxation, 128 runs (161 atoms): 124 to 1,238 s each on 16 vCPUs (AMD EPYC, Intel Xeon).", "HSE06 single point, 4 runs (161 atoms): 548 to 778 s each on 16 vCPUs (AMD EPYC, Intel Xeon)."]}